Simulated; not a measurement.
{"formula": "KZnSbTe3", "space_group": "P2_1/m", "property": "electric field gradients and quadrupole couplings", "method": {"name": "r²SCAN+rVV10", "program": "dft", "known_error": "In our tests on 74 crystals, 83 quadrupole couplings of various elements lay typically 10% from the measured ones, and within 25% four times in five, though small ones can be far off."}, "notes": ["The gradients are for atoms at rest. Vzz is the tensor's principal value of largest size. A coupling is the size of eQVzz/h, for the isotope's tabulated quadrupole moment Q (Stone, IAEA, INDC(NDS)-0833, 2021). A site's number counts its element's sites in the structure's order.", "Spin–orbit coupling is left out, which can move the gradients at and beside Sb and Te. In our tests it moved some heavy elements' by next to nothing, and Bi's in Bi₂Se₃ by over half.", "The remaining notes are on the crystal's structure and ground state.", "The gap in r²SCAN+rVV10 is typically 20 to 30% too narrow, by our tests.", "With spin–orbit coupling a gap in r²SCAN+rVV10 is usually too narrow, so it needn't be nearer the real one than the gap without."], "structure": {"cell": {"a": 9.612, "b": 4.363, "c": 10.113, "beta": 105.76}, "sites": [["K", "2e", 0.1946, 0.25, 0.2461], ["Zn", "2e", 0.0816, 0.25, 0.6082], ["Sb", "2e", 0.6675, 0.25, 0.128], ["Te", "2e", 0.112, 0.25, 0.8759], ["Te", "2e", 0.549, 0.25, 0.8352], ["Te", "2e", 0.7948, 0.25, 0.4694]], "relaxed_in": "r²SCAN+rVV10", "starting_structure": "a calculated one from the Alexandria database"}, "values": {"sites": {"K": {"Vzz_1e21_V_per_m2": -0.24, "asymmetry": 0.6, "isotope": "39K", "quadrupole_coupling_size_MHz": 0.347, "highest_NQR_line_MHz": 0.183}, "Zn": {"Vzz_1e21_V_per_m2": -1.11, "asymmetry": 0.27, "isotope": "67Zn", "quadrupole_coupling_size_MHz": 3.27, "highest_NQR_line_MHz": 0.967}, "Sb": {"Vzz_1e21_V_per_m2": -5.6, "asymmetry": 0.27, "Vzz_axis": "towards a neighbouring Te", "isotope": "121Sb", "quadrupole_coupling_size_MHz": 73.5, "highest_NQR_line_MHz": 21.7}, "Te1": {"Vzz_1e21_V_per_m2": -6.4, "asymmetry": 0.65}, "Te2": {"Vzz_1e21_V_per_m2": 21.6, "asymmetry": 0.07}, "Te3": {"Vzz_1e21_V_per_m2": -9.8, "asymmetry": 0.24}}}, "ground_state": {"method": "r²SCAN+rVV10", "program": "dft", "energy_above_hull_meV_per_atom": 14, "magnetic_order": "none"}, "notes_on_the_results": {"notes": ["By Löwdin's projections, Sb's p orbital along the axis of Vzz holds 0.90 electrons, and the two across it 0.88 each on average. These counts move charge from anions to cations, so they compare only between sites with like neighbours, and to about 0.03 electron. In our tests an imbalance of under 0.2 electron followed the gradient poorly."]}, "run_times": {"this_property": ["r²SCAN+rVV10 single point with electric field gradients (12 atoms, 100 k-points): 15 s on 16 vCPUs (Intel Xeon).", "r²SCAN+rVV10 single point (12 atoms, 100 k-points): 36 s on 16 vCPUs (Intel Xeon).", "Together these used 14 vCPU-minutes."]}}